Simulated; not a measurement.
{"subject": "Diffusion of one Ru adatom on two layers of pseudomorphic Mo on Ru(0001)", "series": ["Adatoms on two layers of pseudomorphic Mo on Ru(0001), in which the adatom changes", "Ru adatoms on Ru(0001), with a pseudomorphic cap beneath them, in which the cap changes"], "substrate": "The cell has Mo₃₂Ru₄₈ and one adatom, in 10.79 × 10.79 Å at 60°, and is 24.0 Å high. It was cut from the hcp crystal (a = 2.697 Å in r²SCAN+rVV10, and r²SCAN+rVV10's c/a of 1.577), with close-packed rows along x, and its lowest 32 atoms are held. The added element's arrangement is a chosen model, begun on the sites that continue the metal's own stacking, and wasn't compared with others, such as mixed, clustered or misfitted ones. The clean slab was relaxed in each semilocal method, also from one random shake, after which it distorted by up to 0.59 Å in r²SCAN+rVV10 (which lowers the cell by 1.24 eV). Each method keeps its own lowest structure, and the others' began from r²SCAN+rVV10's. The lowest site's slab was also relaxed without its adatom. That found nothing lower in r²SCAN+rVV10, PBEsol and RPBE, though in r²SCAN+rVV10, PBEsol and RPBE the whole top layer has moved with the adatom on it, which may depend on the cell's size. No other reconstruction was tried, whatever the real face does.", "method": {"r²SCAN+rVV10": "Plane-wave PAW in the DFT code, with a cutoff of 450 eV (the middle of a smooth one), 3 × 3 k-points centred on Γ, Gaussian smearing of 0.15 eV extrapolated to zero, and a dipole correction. Sites and saddles were run without spin, unless a test of each found a lower magnetic state. Each site and saddle is converged to 0.03 eV/Å on DFT's own forces, and each saddle's DFT curvature along its path is negative or nearly zero, unless a doubt says otherwise. Forces had an SCF tolerance of 1e-6 eV an atom, which is looser than the default. Each energy had the default, and the program's search for lower electronic states.", "PBEsol": "Converged in the same way at its own lattice constant (-0.2%), with a cutoff of 420 eV. Its points began at r²SCAN+rVV10's, and it had no search of its own for other sites or paths.", "RPBE": "Converged in the same way at its own lattice constant (+1.4%), with a cutoff of 420 eV. Its points began at r²SCAN+rVV10's, and it had no search of its own for other sites or paths.", "search": "The learned potential PET-MAD-S v1.6.0 and then PET-OMAD-S v1.0.0, corrected to this case's 563 r²SCAN+rVV10 points, proposed the structures. From 11 unlike places it found 24 sites and traced 93 paths between sites, and 3 exchanges with one surface atom, of which DFT followed the lowest if it came within about 0.6 eV of the hops. Every energy here is DFT's, but which sites a saddle joins, and the stability of each point in other directions, rest on that corrected potential. An exchange that DFT didn't follow can still end far below the adatom's lowest site.", "left_out": "The energies have no zero-point or thermal part, and no spin–orbit coupling. The cell is neutral, and the surface has no defects but those named."}, "known_errors": ["No measurement on a strained, capped, alloyed or partly covered metal was compared. Against 87 measured barriers on flat faces, mostly of metals, r²SCAN+rVV10's median error is 26% (0.08 eV), more often too high than too low, which misses our mark of 20%. Between cases that share an adatom or a substrate and differ by over 0.1 eV, it has the right order in 169 of 186 pairs, with a mean error of 47% of the mean difference. The measurements have errors too, and those of different laboratories sometimes differ severalfold. On the 67 that all three have, the median errors are 25% in r²SCAN+rVV10, 26% in PBEsol and 19% in RPBE.", "Against 26 measured adsorption energies of metal atoms, nearly all on metals, r²SCAN+rVV10's median error is 26% (0.53 eV; always guessing the measured median gives 15%), and it binds too strongly in 21. That misses our mark of 10%.", "A harder search from other starts, begun on another potential, was made for 24 random cases of this sort. It changed none of 31 barriers by over 0.03 eV, and 2 more had a value in only one of the searches. Rearranged structures are only met by chance, and it met one over 0.1 eV below the usual search's lowest in 1 of those cases. In one its lowest site was 1.6 eV (20%) higher.", "In 15 random cases on flat metals, two more layers with a finer k-mesh and more vacuum changed barriers by a mean of 0.01 eV (2% of their mean size) and at most 0.03 eV, and adsorption energies by a mean of 0.04 eV (1% or less of their mean size) and at most 0.14 eV. In 1 case the larger cell gave no barrier. In one more the two cells' lowest sites were unlike structures, 2.8 eV apart.", "In 11 random cases on flat metals, a wider cell changed barriers by a mean of 0.01 eV (3% of their mean size) and at most 0.07 eV, and adsorption energies by a mean of 0.04 eV (1% of their mean size) and at most 0.11 eV. In one more the two cells' lowest sites were unlike structures, 1.1 eV apart."], "meanings": "An adsorption energy is from the clean slab and the free atom, and is negative where the atom binds. A barrier for hopping is the highest saddle on the lowest route that was found from the adatom's lowest site to a copy of it, less that site's energy. A structure counts as rearranged, and not as a site, if an atom of the slab has left its place, or if the adatom lies over 2 Å below where it would touch the slab from above (by covalent radii).", "doubts": ["Some of these results are doubtful; see the notes after them."], "energies_eV": {"adsorption energy": {"r²SCAN+rVV10": -5.883, "PBEsol": -6.857, "RPBE": -5.467}}, "not_found": ["The barrier for hopping in the easiest direction isn't given in r²SCAN+rVV10, PBEsol and RPBE, as r²SCAN+rVV10's lowest route is at its top mostly a shift of the whole reconstructed layer, and not a move of the adatom. That route's top lies 0.47, 0.36 and 0.36 eV above the site."], "agreement_between_methods": ["The adsorption energy spans 1.390 eV among these 3 methods, or 23% of their mean size.", "They agree on the sign of each energy that more than one of them gives."], "sites_and_saddles_in_r²SCAN+rVV10": {"lowest site": {"nearest_neighbours_A": "1 Mo at 2.35, 1 Mo at 2.39, 1 Mo at 2.59", "height_over_the_clean_slab's_outermost_atom_A": 1.76, "most_displaced_atom_of_the_slab": "Mo, by 1.08 Å, with its neighbours 1 Mo at 2.49, 1 Mo at 2.54, 1 Mo at 2.66, 1 Mo at 2.70, 1 Mo at 2.74, 1 Mo at 2.85, 1 Ru at 2.92, 1 Mo at 2.93, 1 Mo at 2.97 Å", "adatom's_Bader_charge_e": -0.53, "adatom's_Hirshfeld_moment_muB": 0.0, "change_in_the_work_function_eV": -0.4, "atoms_around_the_adatom_A": "Ru 0.00 0.00 0.00; Mo -1.48 0.50 -1.76; Mo 1.60 0.05 -1.78; Mo -0.02 -1.95 -1.72; Mo 0.18 2.36 -1.72; Mo -2.94 -1.52 -1.78; Mo 0.17 -0.07 -4.08; Mo 2.92 -2.31 -1.84"}, "saddle of the hop, whose barrier isn't given": {"energy_over_the_lowest_site_eV": 0.467, "nearest_neighbours_A": "2 Mo at 2.39, 1 Mo at 2.50", "height_over_the_clean_slab's_outermost_atom_A": 1.77, "most_displaced_atom_of_the_slab": "Mo, by 1.03 Å, with its neighbours 1 Ru at 2.39, 1 Mo at 2.57, 1 Mo at 2.59, 1 Mo at 2.60, 1 Mo at 2.72, 1 Mo at 2.74, 1 Mo at 2.79, 1 Mo at 2.91 Å", "adatom's_Bader_charge_e": -0.55, "adatom's_Hirshfeld_moment_muB": 0.0, "change_in_the_work_function_eV": -0.37, "adatom's_rough_share_of_the_motion_along_the_path": 0.02, "atoms_around_the_adatom_A": "Ru 0.00 0.00 0.00; Mo -0.48 -1.51 -1.80; Mo 1.12 1.24 -1.71; Mo -1.58 1.00 -1.67; Mo 2.07 -1.16 -1.74; Mo -3.23 -1.09 -1.80; Mo -0.52 3.47 -1.79; Mo 0.00 0.26 -4.05"}, "other site 1": {"energy_over_the_lowest_site_eV": 0.0, "nearest_neighbours_A": "1 Mo at 2.35, 1 Mo at 2.39, 1 Mo at 2.59", "height_over_the_clean_slab's_outermost_atom_A": 1.76, "most_displaced_atom_of_the_slab": "Mo, by 1.04 Å, with its neighbours 1 Mo at 2.49, 1 Mo at 2.53, 1 Mo at 2.65, 1 Mo at 2.70, 1 Mo at 2.74, 1 Mo at 2.85, 1 Ru at 2.93, 1 Mo at 2.93, 1 Mo at 2.98 Å", "adatom's_Bader_charge_e": -0.53, "adatom's_Hirshfeld_moment_muB": 0.0, "change_in_the_work_function_eV": -0.4, "atoms_around_the_adatom_A": "Ru 0.00 0.00 0.00; Mo -0.30 -1.54 -1.76; Mo 0.85 1.36 -1.77; Mo -1.69 0.96 -1.72; Mo 2.14 -1.02 -1.72; Mo -2.77 -1.78 -1.78; Mo 0.02 0.19 -4.08; Mo -0.54 3.69 -1.84"}, "other site 2": {"energy_over_the_lowest_site_eV": 0.0, "nearest_neighbours_A": "1 Mo at 2.35, 1 Mo at 2.39, 1 Mo at 2.59", "height_over_the_clean_slab's_outermost_atom_A": 1.76, "most_displaced_atom_of_the_slab": "Mo, by 1.05 Å, with its neighbours 1 Mo at 2.47, 1 Mo at 2.53, 2 Mo at 2.67, 1 Mo at 2.70, 1 Mo at 2.83, 1 Mo at 2.94 Å", "adatom's_Bader_charge_e": -0.53, "adatom's_Hirshfeld_moment_muB": 0.0, "change_in_the_work_function_eV": -0.4, "atoms_around_the_adatom_A": "Ru 0.00 0.00 0.00; Mo 0.30 -1.54 -1.76; Mo -0.85 1.36 -1.77; Mo 1.69 0.96 -1.72; Mo -2.14 -1.02 -1.72; Mo 2.78 -1.78 -1.78; Mo -0.02 0.19 -4.08; Mo 0.54 3.69 -1.84"}, "other site 3": {"energy_over_the_lowest_site_eV": 0.0, "nearest_neighbours_A": "1 Mo at 2.35, 1 Mo at 2.39, 1 Mo at 2.59", "height_over_the_clean_slab's_outermost_atom_A": 1.76, "most_displaced_atom_of_the_slab": "Mo, by 1.07 Å, with its neighbours 1 Mo at 2.46, 1 Mo at 2.48, 1 Mo at 2.65, 1 Mo at 2.71, 1 Mo at 2.72, 1 Mo at 2.77, 1 Mo at 2.95 Å", "adatom's_Bader_charge_e": -0.53, "adatom's_Hirshfeld_moment_muB": 0.0, "change_in_the_work_function_eV": -0.4, "atoms_around_the_adatom_A": "Ru 0.00 0.00 0.00; Mo -1.48 0.51 -1.76; Mo 1.60 0.06 -1.78; Mo -0.02 -1.94 -1.72; Mo 0.19 2.37 -1.72; Mo -2.93 -1.51 -1.78; Mo 0.17 -0.06 -4.08; Mo 2.93 -2.30 -1.84"}}, "clean_surface": {"work_function_eV": {"r²SCAN+rVV10": 5.18, "PBEsol": 5.07, "RPBE": 4.79}, "top_layer's_d_band_centre_from_the_Fermi_level_eV": {"r²SCAN+rVV10": {"Mo": -0.12}}}, "free_atom": {"moment_muB": {"r²SCAN+rVV10": 4.0, "PBEsol": 4.0, "RPBE": 4.0}}, "notes_on_the_results": {"doubts": ["The search in r²SCAN+rVV10 ended with a site or path that DFT hadn't converged and that might change a barrier.", "At the lowest site one of the slab's atoms has moved by 1.1 Å, so the adatom is partly embedded or the surface has buckled under it.", "At the lowest site an atom far from the adatom has moved by 0.7 Å, so its energy probably depends on the cell's size."]}, "run_times": ["r²SCAN+rVV10 relaxation of a bulk metal in the DFT code (2 atoms): 12 s on 8 vCPUs (AMD EPYC).", "r²SCAN+rVV10 relaxation of a clean slab (80 atoms): 664 s on 16 vCPUs (AMD EPYC).", "search for sites and paths on the learned potential PET-MAD-S v1.6.0 (81 atoms): 7,405 s on 8 vCPUs (AMD EPYC).", "r²SCAN+rVV10 single points that steer the search in the DFT code, 52 runs (81 atoms): 60 to 703 s each on 16 vCPUs (AMD EPYC, AMD EPYC 9755, Intel Xeon, Intel Xeon 6975P-C).", "search for sites and paths on the learned potential PET-OMAD-S v1.0.0, corrected to the DFT points so far, 72 runs (81 atoms): 930 to 6,651 s each on 16 vCPUs (AMD EPYC, Intel Xeon).", "r²SCAN+rVV10 points that settle a minimum, and its search for lower states, in the DFT code, 17 runs (81 atoms): 768 to 2,203 s each on 16 vCPUs (AMD EPYC, AMD EPYC 9755, Intel Xeon).", "r²SCAN+rVV10 points that settle a saddle, and its search for lower states, in the DFT code, 44 runs (81 atoms): 203 to 2,960 s each on 16 vCPUs (AMD EPYC, Intel Xeon, Intel Xeon 6975P-C).", "r²SCAN+rVV10 single point of a clean slab, with the search for lower states, in the DFT code (80 atoms): 643 s on 16 vCPUs (AMD EPYC).", "r²SCAN+rVV10 states of a free atom in the DFT code (1 atoms): 40 s on 8 vCPUs (AMD EPYC).", "PBEsol relaxation of a bulk metal in the DFT code (2 atoms): 8 s on 8 vCPUs (AMD EPYC).", "PBEsol relaxation of a clean slab, 2 runs (80 atoms): 49 to 281 s each on 16 vCPUs (AMD EPYC).", "PBEsol single point of a clean slab, with the search for lower states, in the DFT code (80 atoms): 329 s on 16 vCPUs (Intel Xeon).", "PBEsol states of a free atom in the DFT code (1 atoms): 14 s on 8 vCPUs (AMD EPYC).", "PBEsol points that settle a minimum, and its search for lower states, in the DFT code, 10 runs (81 atoms): 393 to 1,432 s each on 16 vCPUs (AMD EPYC, Intel Xeon, Intel Xeon 6975P-C).", "PBEsol single points that steer the search in the DFT code, 34 runs (81 atoms): 56 to 558 s each on 16 vCPUs (AMD EPYC, AMD EPYC 9755, Intel Xeon, Intel Xeon 6975P-C).", "PBEsol points that settle a saddle, and its search for lower states, in the DFT code, 31 runs (81 atoms): 167 to 1,237 s each on 16 vCPUs (AMD EPYC, Intel Xeon).", "PBEsol points that settle a minimum, and its search for lower states, in the DFT code, 14 runs (81 atoms): 32 to 55 s each on one H100.", "PBEsol single points that steer the search in the DFT code, 2 runs (81 atoms): 12 to 15 s each on one H100.", "PBEsol points that settle a saddle, and its search for lower states, in the DFT code, 18 runs (81 atoms): 34 to 56 s each on one H100.", "RPBE relaxation of a bulk metal in the DFT code (2 atoms): 8 s on 8 vCPUs (AMD EPYC).", "RPBE relaxation of a clean slab, 2 runs (80 atoms): 49 to 347 s each on 16 vCPUs (AMD EPYC).", "RPBE single point of a clean slab, with the search for lower states, in the DFT code (80 atoms): 606 s on 16 vCPUs (Intel Xeon).", "RPBE states of a free atom in the DFT code (1 atoms): 16 s on 8 vCPUs (AMD EPYC).", "RPBE points that settle a minimum, and its search for lower states, in the DFT code, 10 runs (81 atoms): 322 to 1,040 s each on 16 vCPUs (AMD EPYC, AMD EPYC 9755, Intel Xeon, Intel Xeon 6975P-C).", "RPBE single points that steer the search in the DFT code, 47 runs (81 atoms): 43 to 637 s each on 16 vCPUs (AMD EPYC, AMD EPYC 9755, Intel Xeon, Intel Xeon 6975P-C, Intel Xeon Platinum 8259CL, Intel Xeon Platinum 8488C).", "RPBE points that settle a saddle, and its search for lower states, in the DFT code, 28 runs (81 atoms): 195 to 1,922 s each on 16 vCPUs (AMD EPYC, AMD EPYC 9755, Intel Xeon, Intel Xeon 6975P-C, Intel Xeon Platinum 8259CL, Intel Xeon Platinum 8488C).", "RPBE single points that steer the search in the DFT code, 9 runs (81 atoms): 11 to 17 s each on one H100.", "RPBE points that settle a minimum, and its search for lower states, in the DFT code, 22 runs (81 atoms): 33 to 73 s each on one H100.", "RPBE points that settle a saddle, and its search for lower states, in the DFT code, 29 runs (81 atoms): 39 to 99 s each on one H100.", "r²SCAN+rVV10 single points that steer the search in the DFT code, 5 runs (81 atoms): 13 to 24 s each on one H100.", "r²SCAN+rVV10 points that settle a minimum, and its search for lower states, in the DFT code, 6 runs (81 atoms): 53 to 74 s each on one H100.", "r²SCAN+rVV10 points that settle a saddle, and its search for lower states, in the DFT code, 10 runs (81 atoms): 56 to 88 s each on one H100.", "r²SCAN+rVV10 relaxation of a clean slab (80 atoms): 15 s on one H100.", "r²SCAN+rVV10 single point of a clean slab, with the search for lower states, in the DFT code (80 atoms): 31 s on one H100.", "PBEsol relaxation of a clean slab (80 atoms): 11 s on one H100.", "PBEsol single point of a clean slab, with the search for lower states, in the DFT code (80 atoms): 25 s on one H100.", "RPBE relaxation of a clean slab (80 atoms): 14 s on one H100.", "RPBE single point of a clean slab, with the search for lower states, in the DFT code (80 atoms): 23 s on one H100."]}